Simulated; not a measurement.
{"formula": "In2Ga8Al", "space_group": "P4/mmm", "property": "Bader charges", "method": {"name": "r²SCAN, with Bader's analysis of the density", "program": "our DFT code", "known_error": "In our tests on over 100 crystals, our DFT code's and VASP's mean charges of an element differed by 0.01 e in the median, and by about 0.3 e at most, in perchlorates, where our DFT code's match a calculation with all the electrons."}, "notes": ["Sites are numbered by element in the order of the structure's list, and are given only where an element's atoms differ by 0.05 e or more.", "A Bader charge is not an oxidation state: in a salt it's usually smaller, and in an alloy it also counts how the atoms share the space.", "Our own script averages the atoms' charges, and gives any maximum of the density on a bond between two like atoms of a non-metal or metalloid to those atoms.", "Electrons between the atoms, as in an electride, count as an atom's unless the density has a maximum there."], "caution": "The crystal's structure or ground state is in some doubt; see the notes after the results.", "structure": {"cell": {"a": 3.899, "c": 14.67}, "sites": [["In", "2g", 0, 0, 0.3384], ["Ga", "2e", 0, 0.5, 0.5], ["Ga", "2h", 0.5, 0.5, 0.2574], ["Ga", "4i", 0, 0.5, 0.1254], ["Al", "1a", 0, 0, 0]], "relaxed_in": "r²SCAN", "starting_structure": "a calculated one from the Alexandria database"}, "values": {"mean_charges_e": {"In": 0.24, "Ga": -0.2, "Al": 1.09}, "charges_of_unlike_sites_e": {"Ga1": -0.06, "Ga2": -0.15, "Ga3": -0.29}, "mean_basin_volumes_Å3": {"In": 23.9, "Ga": 20.4, "Al": 12.4}}, "ground_state": {"method": "r²SCAN", "program": "our DFT code", "energy_above_hull_meV_per_atom": 106, "magnetic_order": "none"}, "notes_on_the_results": {"notes": ["The remaining notes are on the crystal's structure and ground state.", "The crystal's relaxation moved far from the starting structure."]}, "run_times": {"this_property": ["Our DFT code, r²SCAN single point with Bader charges (11 atoms, 392 k-points): 59 s on 4 vCPUs (Intel Xeon)."]}}